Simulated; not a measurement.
{"formula": "Na3Tm2ScTe6", "space_group": "C2/m", "property": "band gap", "method": {"name": "HSE06, without phonons or spin–orbit coupling, but for the values that name the coupling", "program": "our DFT code", "known_error": "In our tests on six semiconductors with 4f electrons in the core, HSE06's gap was narrower than the measured one, mostly an edge of absorption, by 0.35 eV on average and by up to 0.6."}, "notes": ["HSE06's band edges were sought on its k-mesh, at points where the ground state's bands lie at or near their edges, and where its own levels pointed to a narrower gap. So a place that symmetry doesn't fix is usually taken from those bands, and is only rough.", "Real 4f levels can lie within the gap, and absorb light below it.", "Coordinates of k are in the reciprocal axes of the conventional cell.", "The remaining notes are on the crystal's structure and ground state.", "Tm is calculated as trivalent, with its 4f electrons held in the core, so their moment and levels are left out. Its PAW file is pslibrary's, regenerated with an added f projector that was set by agreement with VASP.", "Tm's empty 4f level may really lie below the conduction band, and narrow the gap.", "The ground state's values with spin–orbit coupling are our DFT code's without it, plus the changes that VASP finds in r²SCAN, since our DFT code can't add it with our PAW files that hold 4f electrons in the core."], "caution": "The crystal's structure or ground state is in some doubt; see the notes after the results.", "values": {"band_gap_eV": 1.67, "gap_type": "indirect", "valence_top_at": "Γ", "conduction_bottom_at": "zone-boundary point k = (0, 1, 0)", "least_direct_gap_eV": 2.43, "least_direct_gap_at": "near k = (0, 0.71, 0)", "band_gap_with_spin_orbit_eV": 1.37, "least_direct_gap_with_spin_orbit_eV": 2.13}, "structure": {"cell": {"a": 7.446, "b": 12.897, "c": 7.817, "beta": 108.52}, "sites": [["Na", "2a", 0, 0, 0], ["Na", "4g", 0, 0.3306, 0], ["Tm", "4h", 0, 0.1663, 0.5], ["Sc", "2d", 0, 0.5, 0.5], ["Te", "4i", 0.2512, 0, 0.7292], ["Te", "8j", 0.239, 0.3372, 0.729]], "relaxed_in": "r²SCAN+rVV10", "starting_structure": "a calculated one from the Alexandria database"}, "ground_state": {"method": "r²SCAN+rVV10", "program": "our DFT code", "energy_above_hull_meV_per_atom": 3, "band_gap_eV": 1.26, "band_gap_with_spin_orbit_eV": 0.96, "magnetic_order_without_4f_moments": "none"}, "notes_on_the_results": {"notes": ["The gap with spin–orbit coupling is HSE06's, less the 0.30 eV that the coupling takes from the gap in VASP's r²SCAN on this structure. That is only an estimate, and may be too wide, since VASP's band edges weren't searched for. The least direct gap with it is estimated in the same way. The coupling can't be added in our DFT code, since our PAW files with 4f electrons in the core are only scalar-relativistic.", "The remaining notes are on the crystal's structure and ground state.", "The ground state's band edges weren't searched for again with spin–orbit coupling, so its gap with that may be too wide."]}, "run_times": {"this_property": ["Our DFT code, HSE06 single point with band energies (12 atoms, 45 k-points, bands at 7 k-points): 5.7 min on 16 vCPUs (Intel Xeon)."]}}